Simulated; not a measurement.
{"formula": "Ag3BO3", "space_group": "P6_3/mmc", "property": "band gap", "method": {"name": "HSE06, without phonons or spin–orbit coupling, but for the values that name the coupling", "program": "dft", "known_error": "In our tests on 80 compounds of Cu or Ag, HSE06 missed the measured gap by 0.35 eV on average, and was usually too narrow."}, "notes": ["HSE06's band edges were sought on its k-mesh, at points where the ground state's bands lie at or near their edges, and where its own levels pointed to a narrower gap. So a place that symmetry doesn't fix is usually taken from those bands, and is only rough.", "The change that spin–orbit coupling makes to the gap is from HSE06 made self-consistent with it.", "Coordinates of k are in the reciprocal axes of the conventional cell.", "The remaining notes are on the crystal's structure and ground state.", "r²SCAN+rVV10 puts Cu's and Ag's filled d levels too high, so such a compound's gap is typically 0.8 to 1.5 eV too narrow, and can close."], "caution": "The crystal's structure or ground state is in some doubt; see the notes after the results.", "values": {"band_gap_eV": 0.63, "gap_type": "indirect", "valence_top_at": "near k = (0.5, 0, 0.45)", "conduction_bottom_at": "Γ", "least_direct_gap_eV": 1.6, "least_direct_gap_at": "Γ", "band_gap_with_spin_orbit_eV": 0.63, "least_direct_gap_with_spin_orbit_eV": 1.59}, "structure": {"cell": {"a": 6.466, "c": 5.252}, "sites": [["Ag", "6h", 0.8248, 0.6496, 0.25], ["B", "2c", "1/3", "2/3", 0.25], ["O", "6h", 0.2108, 0.4216, 0.25]], "relaxed_in": "r²SCAN+rVV10", "starting_structure": "a calculated one from the Alexandria database"}, "ground_state": {"method": "r²SCAN+rVV10", "program": "dft", "energy_above_hull_meV_per_atom": 93, "band_gap_eV": 0.0, "magnetic_order": "none"}, "notes_on_the_results": {"notes": ["The structure was relaxed as a metal's, since r²SCAN+rVV10 leaves it no gap.", "The remaining notes are on the crystal's structure and ground state.", "The crystal's strongest bonds, judged by their lengths, formed layers before its relaxation, and now form a three-dimensional network.", "Another structure of this formula, a measured one (COD 1509894) in space group R-3c, lies 87 meV per atom below the crystal."]}, "run_times": {"this_property": ["HSE06 single point with band energies (14 atoms, 5×5×5 k-mesh, bands at 5 k-points): 35 s on 16 vCPUs (Intel Xeon).", "HSE06 single point (14 atoms, 5×5×5 k-mesh): 15 s on 16 vCPUs (AMD EPYC).", "r²SCAN+SOC single point with band energies (14 atoms, 175 k-points, with a search for the band edges over many further k-points): 8 s on 16 vCPUs (AMD EPYC).", "HSE06+SOC single point with band energies (14 atoms, 5×5×5 k-mesh, bands at 1 k-point): 5.6 min on 32 vCPUs (Intel Xeon).", "r²SCAN single point, 2 runs (14 atoms): 12 s (80 k-points) and 37 s (640 k-points) on 4 vCPUs (Intel Xeon).", "r²SCAN single point with band energies, 2 runs (14 atoms, 288 k-points): 10 s (bands at 116 k-points) and 18 s (bands at 339 k-points) on 16 vCPUs (Intel Xeon).", "r²SCAN single point with band energies (14 atoms, 288 k-points, bands at 12 k-points): 23 s on 4 vCPUs (Intel Xeon).", "Together these used 3.4 vCPU-hours."]}}